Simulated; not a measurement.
{"formula": "MgZnTe2", "space_group": "Pmc2_1", "property": "refractive index and optical absorption", "method": {"name": "r²SCAN+rVV10 by independent particles, moved to HSE06's gap, without excitons, local fields, phonons or spin–orbit coupling", "program": "dft", "known_error": "In our tests on 54 crystals with direct gaps over 1.2 eV, it missed the refractive index measured below the gap by 3% on average, while Abbe numbers were about a quarter too high, and absorption near the edge was often only half the measured."}, "notes": ["If p, d or f levels of Te form a band edge, spin–orbit coupling mixes them, which can shrink the spread between polarisations.", "The onsets share the error of HSE06's gap. In our tests on 150 semiconductors to which it gave 1 to 4 eV, HSE06 missed the measured gap by 0.3 eV on average, and was up to about 1 eV too narrow in ionic ones.", "The remaining notes are on the crystal's structure and ground state.", "The gap in r²SCAN+rVV10 is typically 20 to 30% too narrow, by our tests.", "With spin–orbit coupling a gap in r²SCAN+rVV10 is usually too narrow, so it needn't be nearer the real one than the gap without."], "caution": "Some of these results are doubtful; see the notes after them.", "values": {"refractive_index_at_long_wavelengths": 2.48, "electronic_permittivity": 6.13, "refractive_index_at_589_nm": 2.67, "refractive_index_at_589_nm_by_polarisation": {"along a": 2.68, "along b": 2.65, "along c": 2.67}, "birefringence_at_long_wavelengths": 0.02, "birefringence_at_589_nm": 0.024, "abbe_number": null, "onset_of_direct_absorption_at_1_per_μm_eV": 2.67, "onset_above_band_gap_eV": 0.07, "onset_of_direct_absorption_at_10_per_μm_eV": 3.73, "direct_absorption_at_589_nm_per_μm": 0, "efficiency_of_an_ideal_solar_cell_0.5_μm_thick_by_direct_absorption_percent": 9.2}, "structure": {"cell": {"a": 4.402, "b": 7.691, "c": 7.265}, "sites": [["Mg", "2a", 0, 0.1698, 0], ["Zn", "2b", 0.5, 0.3372, 0.4986], ["Te", "2a", 0, 0.1757, 0.3836], ["Te", "2b", 0.5, 0.3449, 0.8629]], "relaxed_in": "r²SCAN+rVV10", "starting_structure": "a calculated one from the Alexandria database"}, "ground_state": {"method": "r²SCAN+rVV10", "program": "dft", "energy_above_hull_meV_per_atom": 21, "magnetic_order": "none"}, "notes_on_the_results": {"notes": ["Every transition is moved up by 0.42 eV, which makes the least direct gap 2.59 eV, as in HSE06. That is also its band gap.", "The transition across r²SCAN+rVV10's least direct gap, at Γ, is allowed: its Kane energy 2|p|²/m is 3.15 eV, as a mean over polarisations (9.5 along a, 0.00 along b and 0.00 along c). Another strong transition lies only 0.07 eV higher, and isn't counted.", "Some polarisation reaches 1 per μm at 2.62 eV, and at 2.72 eV all of them do, a spread of 0.10 eV. By axis, it is first reached at 2.62 eV along a, 2.66 eV along b and 2.72 eV along c.", "Up to 10 eV, the mean ε₂, smoothed by 0.1 eV, has a peak of 13 at 4.7 eV.", "The mean index rises by 0.1926 from 656 to 486 nm, for an Abbe number of 8.7, which doesn't count, since the crystal absorbs at or near those wavelengths.", "Sunlight (AM1.5G) offers 5.1 mA/cm² above the band gap of 2.59 eV, of which a film 500 nm thick on a mirror, with no reflection at its front, absorbs 4.3. With only the radiative loss of a perfect absorber with that gap, a film's efficiency would be 9.2%.", "Spin–orbit coupling, which is left out, narrows the least direct gap by 0.28 eV, and may move the onsets by as much."]}, "run_times": {"this_property": ["HSE06 single point with band energies (8 atoms, 54 k-points, bands at 5 k-points): 21 s on 16 vCPUs (AMD EPYC).", "r²SCAN+rVV10 single point with independent-particle optics (8 atoms, 72 k-points, 36-point k-mesh for the optics, 98 bands, k·p interpolation between the k-points): 49 s on 4 vCPUs (AMD EPYC).", "r²SCAN+rVV10 single point with independent-particle optics (8 atoms, 72 k-points, 1 k-point for the optics, 16 empty bands): 25 s on 4 vCPUs (AMD EPYC).", "Together these used 11 vCPU-minutes."]}}